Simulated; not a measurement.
{"property": "capture of carriers at a defect's level", "host": "wurtzite AlN", "formula": "AlN", "space_group": "P6_3mc", "defect": "O on a site of N next to O on a site of N", "symbol": "O_N–O_N", "level": "(+1/0)", "method": "Every value is calculated by DFT, and not measured, in our plane-wave PAW DFT code. Each is under its method's name: the screened hybrid HSE06; DD-r²SCAN, which is r²SCAN with a share of 1/ε∞ = 0.236 of unscreened exact exchange; the middle-range hybrid HISS; or plain r²SCAN, whose gap is too narrow. The cell has 160 sites, on r²SCAN's lattice, with one mean-value k-point and smooth cutoffs centred on 510 eV (HSE06 and HISS) and 540 eV (DD-r²SCAN and r²SCAN). Each charge's start came from a search of many sites, shapes and spins in r²SCAN and HSE06, on an earlier build. HSE06 relaxed those starts. To find two states that a downhill path joins, one charge's structure is then given the other charge and relaxed. Each method relaxed both states at those spins, and followed each along the line through the minima, with closed shells kept unpolarised. Lower electronic states were searched for at both minima's structures, and not at the other points. The points take a looser SCF tolerance than the default, which moved a test's energy by under 0.2 meV. Where the carrier leaves its orbital on the defect, the difference of the two curves is extended as a straight line. Levels have Kumagai and Oba's correction (Phys. Rev. B 89, 195205), and count from that method's own band edges. The ions beyond the cell are added, as a second vibration that a point charge displaces, to the relaxation energies, Huang–Rhys factors, light, barriers and cross-sections. Cross-sections follow Alkauskas, Yan and Van de Walle (Phys. Rev. B 90, 075202), on each method's anharmonic curves. All take HSE06's electron–phonon coupling with the bands within 26 meV of the edge, uncorrected for the cell's charge, and a point charge's Sommerfeld factor at HSE06's harmonic mean mass. That analysis is by our own code. There is no spin–orbit coupling, dispersion term, vibrational entropy or narrowing of the gap by vibrations.", "lab_check": {"result": "This kind missed most of the marks that were set before it was compared with measurements. Only its levels passed. The figures are HSE06's, mostly for Si, Ge and GaN, and no gate oxide or silicon nitride was checked.", "levels": "Passed in HSE06 and DD-r²SCAN, and missed in the other two. 55 of 57 were found, and missed by 0.13 eV on average (10% of the gap), and by up to 0.67. DD-r²SCAN's missed by 0.13, HISS's by 0.18 and r²SCAN's by 0.28. Differences within a host missed by 0.14 eV, which is 90% of their mean size, though those over 0.2 eV had the right sign in 93% of pairs. The only three in oxides (Ga₂O₃ and ZnO) were all about 0.4 eV too shallow (34 to 71% of their depth). HSE06's gaps of GaN and AlN are 8% too narrow, and the other hybrids' 5 to 16% too wide. Oxides' gaps may be further off.", "relaxation_energies": "Missed. 20 were too large by 0.17 eV on average (53% of the measured mean), as an offset and not a factor, and the other hybrids' were larger still. In GaN about 0.07 eV of that comes from how the measured ones are defined. Changes within a host were good to 28%, and those over 0.1 eV had the right sign in 96% of pairs. Ten phonon energies were 37% too low, largely as they leave out the ions beyond the cell.", "light": "Missed. All 16 energies were too low, by 0.45 eV on average (17%; DD-r²SCAN's missed by 12% and HISS's by 11%) and by up to 1.3 in ZnO, though changes over 0.2 eV within a host all had the right sign. Ten widths in GaN were within 11% on average, but their order was unreliable.", "cross_sections": "Missed badly. 30 of 44 got a value. The 16 that release under three times their relaxation energy were off by a median factor of 10, and by up to 10⁵. The other 14 were off by a median factor of about 6,000, and by up to 10¹⁰ or more, nearly all too low, as were all 7 at attractive centres.", "barriers": "Missed. The cross-sections' own had a value for only 11, which missed by 0.02 eV on average, or as much as their size. Of the 16 classical barriers on the curves, 8 were under 0.1 eV, and the rest were 0.12 to 2.3 eV. So a high barrier or a small cross-section here doesn't show that the real capture is slow."}, "known_error": "A random sample, of 69 levels of 25 defects, was repeated in HSE06 in a cell about twice as large, at one k-point. In gaps over 2 eV the levels moved by 0.3% of the gap on average, the relaxation energies by 1.5% of their mean and the barriers by 5% of theirs. In narrower gaps those were 1.3%, 7% and 27%, the last mostly in a few cases. Cross-sections typically moved under twofold, but at worst by over 10⁵ (in Ge). By the later, fuller set of those repeats, about one in nine distances between the minima, and one in seven Huang–Rhys factors, moved by 10% or more. Searching 26 crossings in all coordinates changed their barriers by about 20% of their mean, and lowered 5 by over 0.1 eV. In a small cell, VASP's HSE06 repeated 172 sums of the two relaxation energies to 0.3% of their mean in the wider gaps, and to 0.5% in the narrower. In one more it ended in another electronic state, and was 55% higher. A barrier that rests on an extended curve is rough. Searching 61 defects again, with three times the random moves, found a lower state at 7 of their 183 stable charges (4%).", "definitions": "Q is the mass-weighted distance along the straight line from the higher charge's minimum (x = 0) to the lower's (x = 1). A charge's relaxation energy is its energy at the other's structure above its own minimum. Its phonon energy is from the cell's curvature along Q about that minimum, and its Huang–Rhys factor counts the phonons in its relaxation. A barrier on the curves is the least classical energy at which the two states meet, with the carrier at its band's edge. Tunnelling or a crossing off the line can make a real activation energy far lower, and a repulsive centre's field adds to it. Marcus's is (released − λ)²/4λ, for the mean relaxation energy λ, where the two are within twofold. A capture is inverted if it releases more than the final charge's relaxation energy. Light's energies are vertical ones, between the level and that band's edge. They're given where they lie in the gap and both charges keep the carrier on the defect, and don't show that it glows. A width is at half height, for a Gaussian. It takes one vibration along the line for all those in the cell, and so is narrower than they would give wherever soft and stiff ones both take part. A cross-section is for direct capture by many phonons alone, into one final structure, and is the coefficient over √(3kT/m), with the density-of-states mass. It leaves out capture through excited or hydrogen-like states, other vibrations, Auger capture and light, so a real one can be far larger. The carrier is taken to be in its band, though many oxides trap holes by themselves. A host's atom between the sites, with an empty site beside it, has sometimes just swung aside by about 1 Å, with its bonds whole. A small v is a vacancy.", "notes_with_values_in_HSE06_unless_they_name_another_method": ["Some of these results are doubtful; see the notes after them."], "band_gap_eV": {"HSE06": 5.59, "DD-r²SCAN": 6.65, "HISS": 6.62, "r²SCAN": 4.91}, "level_above_valence_band_eV": {"HSE06": 3.84, "DD-r²SCAN": 4.47, "HISS": 4.4, "r²SCAN": 3.41}, "distance_between_the_minima_u½Å": {"HSE06": 3.75, "DD-r²SCAN": 3.59, "HISS": 3.28, "r²SCAN": 3.93}, "longest_move_of_an_atom_Å": {"HSE06": 0.68, "DD-r²SCAN": 0.64, "HISS": 0.56, "r²SCAN": 0.71}, "part_of_each_relaxation_energy_from_ions_beyond_the_cell_eV": 0.2, "states": [{"charge": 1, "net_spin_μB": 1, "structure_in_HSE06": "One O lies 0.32 Å from a 4-fold site of N, with 4 Al at 1.84 to 2.24 Å. One O lies on a 4-fold site of N, with 4 Al at 1.92 to 2.17 Å. Those two atoms are 2.97 Å apart.", "relaxation_energy_eV": {"HSE06": 1.48, "DD-r²SCAN": 1.5, "HISS": 1.53, "r²SCAN": 1.49}, "phonon_energy_meV": {"HSE06": 28, "DD-r²SCAN": 28, "HISS": 31, "r²SCAN": 29}, "Huang_Rhys_factor": {"HSE06": 48.0, "DD-r²SCAN": 48.0, "HISS": 45.0, "r²SCAN": 47.0}}, {"charge": 0, "net_spin_μB": 0, "structure_in_HSE06": "One O lies 0.96 Å from a 4-fold site of N, with 3 Al at 1.80 to 1.82 Å. One O lies on a 4-fold site of N, with 3 Al at 1.82 to 1.86 Å. Those two atoms are 2.63 Å apart. Of the host's other atoms, these have drawn together: Al–Al from 3.11 to 2.56 Å.", "relaxation_energy_eV": {"HSE06": 1.71, "DD-r²SCAN": 1.81, "HISS": 1.8, "r²SCAN": 1.67}, "phonon_energy_meV": {"HSE06": 39, "DD-r²SCAN": 41, "HISS": 43, "r²SCAN": 39}, "Huang_Rhys_factor": {"HSE06": 40.0, "DD-r²SCAN": 41.0, "HISS": 39.0, "r²SCAN": 40.0}}], "electron_capture": {"reaction": "O_N–O_N(+1) + e⁻ → O_N–O_N(0)", "centre": "attractive", "energy_released_eV": {"HSE06": 1.75, "DD-r²SCAN": 2.18, "HISS": 2.21, "r²SCAN": 1.49}, "barrier_rests_on_an_extended_curve_in": "HISS", "barrier_on_the_curves_eV": {"HSE06": 0.0, "DD-r²SCAN": 0.03, "HISS": 0.03, "r²SCAN": 0.01}, "Marcus's_barrier_eV": {"HSE06": 0.0, "DD-r²SCAN": 0.04, "HISS": 0.04, "r²SCAN": 0.0}, "emitted_light_eV": {"DD-r²SCAN": 0.36, "HISS": 0.41}, "absorbed_light_that_frees_the_carrier_eV": {"HSE06": 3.23, "DD-r²SCAN": 3.68, "HISS": 3.75, "r²SCAN": 2.98}, "doubts_on_the_cross_section": "A value over 1.4e-13 cm² passes what s-wave scattering allows at 300 K, so it only shows that the capture is very fast.", "direct_multiphonon_cross_section_at_300_K_cm²": {"HSE06": 1e-12, "DD-r²SCAN": 3.6e-13, "HISS": 2.9e-13, "r²SCAN": 8.4e-13}, "its_range_among_the_hybrids_in_decades": 0.5, "in_HSE06": {"coupling_eV_per_u½Å": 0.072, "coupling_taken_at": "O_N–O_N(0)", "Sommerfeld_factor_at_300_K": 11.0, "coefficient_at_300_K_cm³_per_s": 2.2e-05, "cross_section_cm²": {"150 K": 2.2e-12, "450 K": 6.2e-13}, "its_activation_energy_near_300_K_eV": -0.03}}, "hole_capture": {"reaction": "O_N–O_N(0) + h⁺ → O_N–O_N(+1)", "centre": "neutral", "energy_released_eV": {"HSE06": 3.84, "DD-r²SCAN": 4.47, "HISS": 4.4, "r²SCAN": 3.41}, "barrier_on_the_curves_eV": {"DD-r²SCAN": "over 2.5", "HISS": "over 2.5"}, "Marcus's_barrier_eV": {"HSE06": 0.79, "DD-r²SCAN": 1.19, "HISS": 1.12, "r²SCAN": 0.54}, "emitted_light_eV": {"HSE06": 2.36, "DD-r²SCAN": 2.97, "HISS": 2.87, "r²SCAN": 1.93}, "its_width_at_0_K_eV": {"HSE06": 0.55, "DD-r²SCAN": 0.57, "HISS": 0.59, "r²SCAN": 0.54}, "absorbed_light_that_frees_the_carrier_eV": {"HSE06": 5.55, "DD-r²SCAN": 6.28, "HISS": 6.21}, "direct_multiphonon_cross_section_at_300_K_cm²": {"HSE06": "under 1e-24", "DD-r²SCAN": "under 1e-24", "HISS": "under 1e-24", "r²SCAN": 9.7e-24}, "in_HSE06": {"coupling_eV_per_u½Å": 0.0062, "coupling_taken_at": "O_N–O_N(+1)", "Sommerfeld_factor_at_300_K": 1.0}}, "agreement_between_methods": {"the_level_lies": {"in the gap's upper half": "HSE06, DD-r²SCAN, HISS and r²SCAN"}, "the_lower_barrier_on_the_curves_is": {"the electron's": "HSE06, DD-r²SCAN, HISS and r²SCAN"}, "the_electron's_capture_is": {"inverted": "HSE06, DD-r²SCAN and HISS", "not inverted": "r²SCAN"}, "the_hole's_capture_is": {"inverted": "HSE06, DD-r²SCAN, HISS and r²SCAN"}, "range_of_λ_among_the_hybrids_as_percent_of_its_mean": 5}, "atoms_in_HSE06": {"orbital_that_takes_the_carrier": "By Löwdin's projections at x = 0.5 and one k-point, which can make like atoms differ, it has 29% on Al7 (mostly p), 20% on Al3 (mostly p), 11% on O1 (mostly p), 6% on N1 (mostly p) and 6% on N2 (mostly p), and 4% on the half of the atoms that is furthest from the defect.", "bonds_and_near_distances_that_change_most_Å_from_+1_to_0": ["Al7–O1 2.244 → 2.979", "Al3–O2 2.174 → 2.699", "Al7–Al3 2.826 → 2.562", "Al6–O2 1.940 → 1.820", "Al3–O1 1.884 → 1.805", "Al5–O2 1.937 → 1.858"], "columns": "atom | place at x = 0, in Å from the defect's middle | move to x = 1, in Å | moments at x = 0 and 1, in μB", "nearest_atoms": ["O1 | -1.48 0.10 -0.08 | 0.61 0.22 -0.21 | 0.11 0.00", "O2 | 1.48 -0.10 0.08 | 0.24 0.10 -0.05 | 0.00 0.00", "Al1 | -1.61 1.78 0.68 | 0.08 -0.04 -0.03 | 0.01 0.00", "Al2 | -1.61 -0.07 -1.93 | 0.09 0.02 0.00 | 0.01 0.00", "Al3 | -0.32 -1.12 0.76 | -0.31 0.01 0.02 | 0.20 0.00", "Al4 | 1.49 1.72 0.69 | 0.03 0.01 -0.03 | 0.00 0.00", "Al5 | 1.49 -0.12 -1.86 | 0.01 0.01 0.04 | 0.00 0.00", "Al6 | 3.07 -1.03 0.69 | 0.02 0.03 -0.01 | 0.00 0.00", "Al7 | -3.15 -1.13 0.77 | -0.04 -0.03 0.08 | 0.20 0.00", "N1 | -3.21 -1.02 2.65 | -0.08 -0.05 0.10 | 0.06 0.00", "N2 | -3.23 -2.87 0.06 | -0.04 -0.05 0.03 | 0.07 0.00"]}, "curves_in_HSE06": {"columns": "x | Q in u½Å | the cell's energy in eV above its own minimum, of O_N–O_N(+1) | of O_N–O_N(0). Brackets mark a point that the curve leaves out, as one charge's electrons are changing their state there or before it, and a dash one that wasn't obtained.", "points": ["-0.95 | -3.57 | 2.707 | –", "-0.79 | -2.95 | 1.485 | (3.292)", "-0.60 | -2.25 | 0.698 | (2.585)", "-0.35 | -1.31 | 0.184 | 2.080", "0.00 | 0.00 | 0.000 | 1.514", "0.17 | 0.63 | 0.033 | 1.186", "0.33 | 1.25 | 0.129 | 0.842", "0.50 | 1.88 | 0.291 | 0.519", "0.67 | 2.50 | 0.528 | 0.251", "0.83 | 3.13 | 0.850 | 0.068", "1.00 | 3.75 | 1.276 | 0.000", "1.24 | 4.67 | 2.130 | 0.170", "1.45 | 5.45 | 3.113 | 0.617", "1.67 | 6.27 | 4.398 | 1.402", "1.90 | 7.14 | 6.035 | 2.586"]}, "host_crystal": {"primitive_cell_Å": ["3.1071 0.0000 0.0000", "-1.5536 2.6908 0.0000", "0.0000 0.0000 4.9789"], "supercell_matrix": [[-4, 0, 0], [1, -2, 2], [2, 5, 0]], "nearest_image_Å": 12.4, "means_over_directions_in_r²SCAN": {"optical_permittivity": 4.24, "static_permittivity": 8.23, "mean_longitudinal_optical_phonon_meV": 113}, "masses_of_one_band_and_valley_in_HSE06": {"electron": {"density_of_states": 0.3, "harmonic_mean": 0.3}, "hole": {"density_of_states": 1.6, "harmonic_mean": 0.64}}}, "notes_on_the_results": {"notes_with_values_in_HSE06_unless_they_name_another_method": ["This O_N–O_N(+1) lies 0.30 eV above the lowest that was found at that charge, and so is metastable. The level between the two charges' lowest states is at 4.14 eV from the valence band's edge.", "O_N–O_N(+1) is never the lowest charge (a negative U), by at least 0.12 eV: +2 and 0 are equal at 4.26 eV from the valence band's edge.", "In HSE06, DD-r²SCAN and r²SCAN an atom moves by over 0.6 Å, so one straight vibration describes the change only roughly.", "In DD-r²SCAN and HISS the bound on the hole's barrier holds only on this straight line. Two parabolas with the mean relaxation energy would cross at under half that height, so a bent path may be far lower."]}, "run_times": ["HSE06 relaxation and search for lower electronic states in our DFT code, 4 runs (160 atoms): 19 to 32 s each on one H100.", "HSE06 in our DFT code: both charges' relaxations, the points of both curves, and the searches for lower electronic states (160 atoms): 172 s on one H100.", "HSE06 relaxation of the perfect supercell, and band edges in the primitive cell, in our DFT code (160 atoms): 10 s on one H200.", "HSE06 electron–phonon couplings with the band edges in our DFT code (160 atoms): 108 s on one H100.", "DD-r²SCAN in our DFT code: both charges' relaxations, the points of both curves, and the searches for lower electronic states (160 atoms): 227 s on one H100.", "DD-r²SCAN relaxation of the perfect supercell, and band edges in the primitive cell, in our DFT code (160 atoms): 15 s on one H200.", "HISS in our DFT code: both charges' relaxations, the points of both curves, and the searches for lower electronic states (160 atoms): 191 s on one H100.", "HISS relaxation of the perfect supercell, and band edges in the primitive cell, in our DFT code (160 atoms): 26 s on one H200.", "r²SCAN in our DFT code: both charges' relaxations, the points of both curves, and the searches for lower electronic states (160 atoms): 709 s on 32 vCPUs (Intel Xeon 6975P-C).", "r²SCAN relaxation of the perfect supercell, and band edges in the primitive cell, in our DFT code (160 atoms): 20 s on one H200."]}